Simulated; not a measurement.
{"formula": "C12H8Br2N2O2", "space_group": "P2_1/c", "property": "spin–orbit splittings at the band edges", "method": {"name": "r²SCAN with spin–orbit coupling", "program": "dft", "known_error": "In our tests on 11 semiconductors with no atom heavier than tellurium, r²SCAN's split-off energies were typically 5% under the measured ones (in Carrier and Wei, arXiv:cond-mat/0403409), while its gaps are usually too narrow, and its spin splittings have had only one test against measurement (Sakano et al., arXiv:1205.3005)."}, "notes": ["The bands, and so the gap, were made self-consistent with spin–orbit coupling, with no atom moved.", "The crystal has an inversion, which with time reversal keeps every level twofold, so no band's spins are split.", "Coordinates of k are in the reciprocal axes of the conventional cell.", "The remaining notes are on the crystal's structure and ground state.", "In a crystal of molecules, the gap in r²SCAN+rVV10 was typically 35 to 45% narrower than by G₀W₀ in our tests."], "caution": "The crystal's structure or ground state is in some doubt; see the notes after the results.", "values": {"r²SCAN_gap_without_the_coupling_eV": 2.17, "r²SCAN_gap_with_the_coupling_eV": 2.17, "valence_top_at": "zone-boundary point k = (0.5, 0.5, 0)", "conduction_bottom_at": "zone-boundary point k = (0, 0.5, 0.5)", "valence_spin_splitting_meV": 0, "valence_spin_splitting_coefficient_α_eV_Å": 0, "conduction_spin_splitting_meV": 0, "conduction_spin_splitting_coefficient_α_eV_Å": 0}, "structure": {"cell": {"a": 12.947, "b": 3.746, "c": 12.484, "beta": 103.96}, "sites": [["C", "4e", 0.1298, 0.1037, 0.3668], ["C", "4e", 0.1348, 0.0099, 0.4753], ["C", "4e", 0.2192, 0.0515, 0.3259], ["C", "4e", 0.2264, 0.6278, 0.0445], ["C", "4e", 0.3094, 0.6008, 0.8937], ["C", "4e", 0.315, 0.6891, 1.0029], ["H", "4e", 0.0585, 0.2194, 0.315], ["H", "4e", 0.2168, 0.1288, 0.2419], ["H", "4e", 0.2274, 0.6913, 0.1293], ["H", "4e", 0.3864, 0.6945, 0.5544], ["O", "4e", 0.0583, 0.2351, 0.1093], ["N", "4e", 0.0459, 0.075, 0.5233], ["Br", "4e", 0.4274, 0.7026, 0.8332]], "relaxed_in": "r²SCAN+rVV10", "starting_structure": "a measured one from the Crystallography Open Database"}, "ground_state": {"method": "r²SCAN+rVV10", "program": "dft", "energy_above_hull_meV_per_atom": 491, "magnetic_order": "none"}, "notes_on_the_results": {"notes": ["Without the coupling, neither edge is a threefold level that lies clear of the other bands, so no split-off energy is given.", "The remaining notes are on the crystal's structure and ground state.", "Another structure of this formula, a measured one (COD 2208827) in space group P2_1/c too, made of separate C₆H₄ONBr molecules, lies 124 meV per atom below the crystal."]}, "run_times": {"this_property": ["r²SCAN single point, 2 runs (52 atoms): 9 s (18 k-points) and 12 s (60 k-points) on 16 vCPUs (Intel Xeon).", "r²SCAN single point with band energies, 2 runs (52 atoms, 18 k-points): 16 s (bands at 31 k-points) and 34 s (bands at 71 k-points) on 16 vCPUs (Intel Xeon).", "r²SCAN+SOC single point with band energies (52 atoms, 18 k-points, with a search for the band edges over many further k-points): 31 s on 16 vCPUs (Intel Xeon).", "Together these used 27 vCPU-minutes."]}}